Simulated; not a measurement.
{"formula": "AgGa6Al12", "space_group": "R-3", "property": "orbital make-up of the electronic states", "method": {"name": "r²SCAN, with Löwdin's projections of the states", "program": "our DFT code", "known_error": "In our tests on 61 crystals, our DFT code and VASP agreed within 0.05 eV on a centre and 1 point on a share nine times in ten, but another choice of orbitals often changes a share by 10 to 60% of itself, and typically moves a centre by 0.1 eV, or by 0.3 for an early metal's d and 0.7 for a metal's p."}, "notes": ["Our DFT code projects the states on free atoms' orbitals, made orthogonal by Löwdin's method, and our own script averages over energy, so counts and shares are approximate.", "A shell's centre is the mean energy of the middle 80% of its filled states, over all its element's atoms, and its marks are the means around their 10% and 90% points. Its count includes its share of the bonds, so a formally empty shell has one too.", "Energies are from the Fermi level, and states are counted down to −12 eV, or −17 for Ga 4s, Ga 4p and Al 3p. A shell may have gaps between its marks, so its centre is a mean and needn't be a level. Weight in a distant band can pull a mark far out, and the centre too.", "Densities of states are of both spins, and are converged to about 5%, except beside narrow peaks and in dips. Those at the Fermi level are averaged over about 0.1 eV, so beside a steep edge they take in its tail.", "The rest of the states lies in shells that aren't named, such as most elements' outer s, or in no orbital, as between the atoms. Most metals' empty p shells aren't projected on, so their neighbours' counts and shares take in part of that weight."], "values": {"filled_shells": {"Ag 4d": {"electrons_per_atom": 9.7, "centre_eV": -6.55, "lower_mark_eV": -7.2, "upper_mark_eV": -4.5}, "Ga 4s": {"electrons_per_atom": 1.2, "centre_eV": -5.71, "lower_mark_eV": -10.0, "upper_mark_eV": -1.1}, "Ga 4p": {"electrons_per_atom": 2.0, "centre_eV": -3.97, "lower_mark_eV": -8.7, "upper_mark_eV": -0.7}, "Al 3p": {"electrons_per_atom": 2.0, "centre_eV": -4.45, "lower_mark_eV": -9.0, "upper_mark_eV": -0.9}}, "states_at_the_fermi_level_per_eV_per_atom": 0.37, "mean_states_per_eV_per_atom_in_ranges_from_the_fermi_level": {"−1.5 to 0 eV": 0.35, "−0.3 to 0 eV": 0.38, "0 to 0.3 eV": 0.35, "0 to 1.5 eV": 0.38}, "shares_at_the_fermi_level_percent": {"Al 3p": 40, "Ga 4p": 25, "Ga 4s": 8, "Ag 4d": 1, "the rest": 26}, "states_at_the_fermi_level_per_eV_per_atom_of_its_element": {"Ag 4d": 0.088, "Ga 4s": 0.097, "Ga 4p": 0.29, "Al 3p": 0.23}}, "structure": {"cell": {"a": 11.692, "c": 8.403}, "sites": [["Ag", "3a", 0, 0, 0], ["Ga", "18f", -0.0119, 0.2235, 0.4398], ["Al", "18f", 0.0209, 0.8702, 0.2628], ["Al", "18f", 0.0649, 0.5864, 0.6246]], "relaxed_in": "r²SCAN", "starting_structure": "a calculated one from the Alexandria database"}, "ground_state": {"method": "r²SCAN", "program": "our DFT code", "energy_above_hull_meV_per_atom": 119, "magnetic_order": "none"}, "notes_on_the_results": {"notes": ["Within 1.5 eV of the Fermi level the density of states, per eV and atom and averaged over about 0.1 eV, is highest (0.44) at the upper end of that range. Within 1.5 eV of the Fermi level it is lowest (0.31) at −1.45 eV."]}, "run_times": {"this_property": ["Our DFT code, r²SCAN single point with density of states (19 atoms, 6×6×6 k-mesh, 10×10×10 k-mesh for the density of states): 31 s on 16 vCPUs (AMD EPYC)."]}}